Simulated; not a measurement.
{"series": "Crystals of M(C5H5)2(OMe)Cl (C5H5 is c1cc[cH-]c1; OMe is C[O-])", "what_changes": "the metal M, or the crystal's form", "about": "These values are gathered from the members' own records, and the series may have further members that aren't given here. A pair of members is compared in the methods that have both. The methods disagree on it if two put it in opposite orders, each by more than any stated margin, and it's otherwise too close to tell if one is within that margin. Signs are counted likewise. A percentage is null where the mean size is within the margin. Agreement between methods doesn't show that they're right.", "quantities": [{"quantity": "the static energy of sublimation, in kJ/mol", "methods_and_checks": ["Plane-wave PAW DFT in VASP 6.6.1, at 520 eV, without spin–orbit coupling. rev-vdW-DF2 relaxed the crystal, with its cell and in its starting symmetry unless a mode at Γ proved clearly unstable, and the free molecule. r²SCAN-D4, r²SCAN+rVV10 and, in all but the dearest crystals, PBE0-D4 are single points on those structures. The compound is taken to stay this crystal and to evaporate whole: melting, other crystal forms, the loss of a ligand and decomposition weren't calculated, so a value doesn't show that it can be sublimed. In a check against measurements, rev-vdW-DF2 met our marks for enthalpies and temperatures, but missed our mark for changes between like compounds. They're mostly halides, carbonyls, cyclopentadienyls and β-diketonates, with no amide or alkoxide. Some vibrations, single points and gases' shapes were redone after its first scores. On 69 measured crystals the enthalpy's mean error was 13% in rev-vdW-DF2, 13% in r²SCAN-D4, 19% in r²SCAN+rVV10 and 11% in PBE0-D4, with biases of +8%, +3%, +17% and +3%. Part of that is the measurements', as two of one compound differ by 13% on average, in the 39 that have several. In rev-vdW-DF2 the change between 92 like pairs was off by 14 kJ/mol (81% of its mean size), with the right sign in 40 of the 53 changes of 10 kJ/mol or more. On 29, the kelvins at which a measured pressure is reached were off by 8%, 12%, 8% and 12%, in that order of methods, and the pressures by a mean 1.0, 1.6, 1.0 and 1.7 powers of ten. For the 16 metal-organics, hypothetical packings included, log10 of the calculated pressure over the measured one averaged +1.2, +1.9, +0.1 and +2.4, and 9 M(acac)3's entropies of sublimation were 12 to 20% too high, which r²SCAN+rVV10's high enthalpies offset. Hypothetical packings were off by 24% in 25 enthalpies and 15% in 6 temperatures, in rev-vdW-DF2. The worst temperature, ZrBr4's, was off by -44%."], "members": [{"member": "Ti(C5H5)2(OMe)Cl in Pbca, COD 2004660", "rev-vdW-DF2": 115.4, "r²SCAN-D4": 103.3, "r²SCAN+rVV10": 120.2, "PBE0-D4": 101.0}, {"member": "Hf(C5H5)2(OMe)Cl in Pbca, hypothetical, packed as its analogue in COD 2004660", "rev-vdW-DF2": 112.8, "r²SCAN-D4": 98.3, "r²SCAN+rVV10": 117.2, "PBE0-D4": 96.2}], "agreement": {"margin": 2.0, "all methods": {"on_each_member's_sign": {"agree": 2, "disagree": 0}, "on_each_pair's_order": {"agree": 1, "disagree": 0}}, "r²SCAN-D4 against rev-vdW-DF2": {"on_each_member's_sign": {"agree": 2, "disagree": 0}, "on_each_pair's_order": {"agree": 1, "disagree": 0}, "mean_difference": -13.3, "mean_absolute_difference_as_percent_of_the_mean_size": 11.7, "mean_absolute_difference_in_changes_between_members_as_percent_of_their_mean_size": 92.3}, "r²SCAN+rVV10 against rev-vdW-DF2": {"on_each_member's_sign": {"agree": 2, "disagree": 0}, "on_each_pair's_order": {"agree": 1, "disagree": 0}, "mean_difference": 4.6, "mean_absolute_difference_as_percent_of_the_mean_size": 4.0, "mean_absolute_difference_in_changes_between_members_as_percent_of_their_mean_size": 15.4}, "PBE0-D4 against rev-vdW-DF2": {"on_each_member's_sign": {"agree": 2, "disagree": 0}, "on_each_pair's_order": {"agree": 1, "disagree": 0}, "mean_difference": -15.5, "mean_absolute_difference_as_percent_of_the_mean_size": 13.6, "mean_absolute_difference_in_changes_between_members_as_percent_of_their_mean_size": 84.6}}}]}